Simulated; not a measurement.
{"formula": "HgZnSe2", "space_group": "P-4m2", "property": "spin–orbit splittings at the band edges", "method": {"name": "r²SCAN with spin–orbit coupling", "program": "dft", "known_error": "In our tests on 11 semiconductors with no atom heavier than tellurium, r²SCAN's split-off energies were typically 5% under the measured ones (in Carrier and Wei, arXiv:cond-mat/0403409), while its gaps are usually too narrow, and its spin splittings have had only one test against measurement (Sakano et al., arXiv:1205.3005)."}, "notes": ["The bands, and so the gap, were made self-consistent with spin–orbit coupling, with no atom moved."], "caution": "Some of these results are doubtful; see the notes after them.", "structure": {"cell": {"a": 4.135, "c": 5.965}, "sites": [["Hg", "1a", 0, 0, 0], ["Zn", "1c", 0.5, 0.5, 0.5], ["Se", "2g", 0, 0.5, 0.2772]], "relaxed_in": "r²SCAN+rVV10", "starting_structure": "a calculated one from the Open Quantum Materials Database"}, "values": {"r²SCAN_gap_without_the_coupling_eV": 0.4, "r²SCAN_gap_with_the_coupling_eV": 0.3, "valence_top_at": "Γ", "conduction_bottom_at": "Γ", "valence_spin_splitting_meV": 0, "valence_spin_splitting_coefficient_α_eV_Å": "under 0.05", "conduction_spin_splitting_meV": 0, "conduction_spin_splitting_coefficient_α_eV_Å": 0.14}, "ground_state": {"method": "r²SCAN+rVV10", "program": "dft", "energy_above_hull_meV_per_atom": 27, "magnetic_order": "none"}, "notes_on_the_results": {"notes": ["r²SCAN's gap with the coupling, 0.30 eV, is well under HSE06's with spin–orbit coupling, 0.78, which can make the spin splittings many times too large.", "Without the coupling, the valence edge at Γ has three levels within 321 meV. With it, the second pair of levels there lies 108 meV lower than the first, and the third 507 meV lower. The closest fit to one threefold level has a split-off energy of 333 meV. That doesn't count as a value, since levels so far apart may be unrelated, and fit by chance.", "Without the coupling, the conduction edge isn't a threefold level that lies clear of the other bands, so it gets no split-off energy.", "Spins at the valence edge: the band's two branches lie within 1 meV of each other. Near Γ they have no splitting that is linear in k, or one with a coefficient under 0.05 eV Å. The fit gives about 0.015, which is too small to be resolved here.", "Spins at the conduction edge: the band's two branches lie within 1 meV of each other. Near Γ they part by 2αk, with a linear coefficient α of 0.14 eV Å across [0 0 1] and next to nothing along it. The spins turn the opposite way to k as k goes round the point, in Dresselhaus's pattern. Their component along any one axis makes up at most 50% of their squared length, with each direction of k weighted by its splitting squared. Rashba's pattern makes up 0% of the spins' squared length, with the same weights.", "The remaining notes are on the crystal's structure and ground state.", "Another structure of this formula, one from Alexandria in space group I-42d, lies 11 meV per atom below the crystal.", "In r²SCAN+rVV10, a gap as narrow as this crystal's is often half the real one, or less."]}, "run_times": {"this_property": ["r²SCAN single point, 2 runs (4 atoms): 8 s (96 k-points) and 8 s (392 k-points) on 4 vCPUs (AMD EPYC).", "r²SCAN single point with band energies, 3 runs (4 atoms, 216 k-points): from 6 s (bands at 3 k-points) to 12 s (bands at 138 k-points) on 4 vCPUs (AMD EPYC), summing to 25 s.", "r²SCAN+SOC single point with band energies (4 atoms, 150 k-points, with a search for the band edges over many further k-points): 12 s on 16 vCPUs (AMD EPYC).", "Together these used 5.9 vCPU-minutes."]}}